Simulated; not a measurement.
{"formula": "Ag3IrCl2F6", "space_group": "C2/m", "property": "electric field gradients and quadrupole couplings", "method": {"name": "r²SCAN", "program": "dft", "known_error": "These runs use the DFT code's usual PAW data, as the ground state did."}, "notes": ["The gradients are for atoms at rest. Vzz is the tensor's principal value of largest size. A coupling is the size of eQVzz/h, for the isotope's tabulated quadrupole moment Q (Stone, IAEA, INDC(NDS)-0833, 2021). A site's number counts its element's sites in the structure's order.", "Spin–orbit coupling is left out, which can move the gradients at and beside Ir. In our tests it moved some heavy elements' by next to nothing, and Bi's in Bi₂Se₃ by over half.", "The gradients are those of the magnetic state, whose order, uneven filling of the orbitals or slight distortion can give a site a gradient or an asymmetry that the structure's symmetry forbids. Where it makes a site's atoms differ, the largest is given. An NQR line leaves out the hyperfine field of that order, which would split it.", "The gradient at Ir depends on how its open d shell is filled, which spin–orbit coupling, left out here, can change. In our tests on four salts of Fe with nearly degenerate d orbitals, the splittings were mostly 1.6 to 3 times too large.", "The remaining notes are on the crystal's structure and ground state.", "Without a U, r²SCAN can turn an insulating oxide or halide with moments into a metal.", "The magnetic orders were compared without spin–orbit coupling, which is strong on Ir, and can change which is lowest.", "r²SCAN can give a metal moments that are too large, or that the real one lacks, and can choose the wrong order."], "caution": "Some of these results are doubtful; see the notes after them.", "structure": {"cell": {"a": 13.126, "b": 6.729, "c": 4.565, "beta": 89.23}, "sites": [["Ag", "2a", 0, 0, 0], ["Ag", "4f", 0.25, 0.25, 0.5], ["Ir", "2d", 0, 0.5, 0.5], ["Cl", "4i", 0.1841, 0, 0.1578], ["F", "4i", 0.3827, 0, 0.7432], ["F", "8j", 0.067, 0.2911, 0.7141]], "relaxed_in": "r²SCAN", "starting_structure": "a calculated one from the Alexandria database"}, "values": {"sites": {"Ag1": {"Vzz_1e21_V_per_m2": -5.24, "asymmetry": 0.54}, "Ag2": {"Vzz_1e21_V_per_m2": -8.75, "asymmetry": 0.43}, "Ir": {"Vzz_1e21_V_per_m2": 26.3, "asymmetry": 0.71, "Vzz_axis": "towards a neighbouring F", "isotope": "191Ir", "quadrupole_coupling_size_MHz": 519, "highest_NQR_line_MHz": 281}, "Cl": {"Vzz_1e21_V_per_m2": 9.59, "asymmetry": 0.89, "isotope": "35Cl", "quadrupole_coupling_size_MHz": 18.9, "highest_NQR_line_MHz": 10.7}, "F1": {"Vzz_1e21_V_per_m2": 14.4, "asymmetry": 0.04}, "F2": {"Vzz_1e21_V_per_m2": 16.6, "asymmetry": 0.64}}}, "ground_state": {"method": "r²SCAN", "program": "dft", "energy_above_hull_meV_per_atom": 0, "magnetic_order": "antiferromagnetic"}, "notes_on_the_results": {"notes": ["By Löwdin's projections in the DFT code, Ir's d orbitals hold 6.57 electrons, and dxy + dx²−y² − (dxz + dyz)/2 − dz² is +0.46, with z along the axis of Vzz. These counts move charge from anions to cations, so they compare only between sites with like neighbours, and to about 0.03 electron. A positive imbalance makes Vzz more positive, but uneven p orbitals, which aren't counted, often outweigh it.", "The gradient at Ir is less sure than the known error says.", "At Ag1, Ag2, Cl, F1 and F2, a coarser mesh of k-points may change the gradient by up to a quarter, or by 0.04 × 10²¹ V/m² where it is small.", "Where the asymmetry is near 1, Vzz's sign and axis say little.", "The remaining notes are on the crystal's structure and ground state.", "Spin–orbit coupling takes the ground state's density of states at the Fermi level from 0.07 to 0.30 per eV per atom."]}, "run_times": {"this_property": ["r²SCAN single point with electric field gradients (24 atoms, 504 k-points, spin-polarised): 4.5 min on 16 vCPUs (Intel Xeon).", "r²SCAN single point with electric field gradients on a coarser k-mesh as a check (24 atoms, 216 k-points, spin-polarised): 2.5 min on 16 vCPUs (Intel Xeon).", "r²SCAN single point (24 atoms, 216 k-points, spin-polarised): 88 s on 16 vCPUs (Intel Xeon).", "Together these used 2.3 vCPU-hours."]}}